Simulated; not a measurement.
{"formula": "Ho8CoIn3", "space_group": "P6_3mc", "property": "Bader charges", "method": {"name": "r²SCAN, with Bader's analysis of the density", "program": "our DFT code", "known_error": "In our tests on ten compounds of lanthanides with 4f in the core, our DFT code's charge on the lanthanide was 0.03 to 0.08 e higher than VASP's, and no other element's differed by more."}, "notes": ["Sites are numbered by element in the order of the structure's list, and are given only where an element's atoms differ by 0.05 e or more.", "A Bader charge is not an oxidation state: in a salt it's usually smaller, and in an alloy it also counts how the atoms share the space.", "Our own script averages the atoms' charges, and gives any maximum of the density on a bond between two like atoms of a non-metal or metalloid to those atoms.", "Electrons between the atoms, as in an electride, count as an atom's unless the density has a maximum there.", "The remaining notes are on the crystal's structure and ground state.", "Ho is calculated as trivalent, with its 4f electrons held in the core, so their moment and levels are left out. Its PAW file is pslibrary's, regenerated with an added f projector that was set by agreement with VASP.", "r²SCAN can give a metal moments that are too large, or that the real one lacks, and can choose the wrong order."], "caution": "The crystal's structure or ground state is in some doubt; see the notes after the results.", "structure": {"cell": {"a": 10.256, "c": 6.963}, "sites": [["Ho", "2a", 0, 0, 0], ["Ho", "2b", "1/3", "2/3", 0.0992], ["Ho", "6c", 0.1778, 0.8222, 0.7802], ["Ho", "6c", 0.4648, 0.5352, 0.4898], ["Co", "2b", "1/3", "2/3", 0.7125], ["In", "6c", 0.1633, 0.8367, 0.2406]], "relaxed_in": "r²SCAN", "starting_structure": "a calculated one from the Materials Project"}, "values": {"mean_charges_e": {"Ho": 1.14, "Co": -2.64, "In": -2.17}, "charges_of_unlike_sites_e": {"Ho1": 1.24, "Ho2": 1.14, "Ho3": 1.12, "Ho4": 1.14}, "mean_basin_volumes_Å3": {"Ho": 20.8, "Co": 31.0, "In": 39.9}}, "ground_state": {"method": "r²SCAN", "program": "our DFT code", "energy_above_hull_meV_per_atom": 0, "magnetic_order_without_4f_moments": "antiferromagnetic", "kind_of_order_is_decided_in_this_method": false}, "notes_on_the_results": {"notes": ["The remaining notes are on the crystal's structure and ground state.", "The magnetic order is undecided, since the lowest states are too close to rank with confidence."]}, "run_times": {"this_property": ["Our DFT code, r²SCAN single point with Bader charges, 2 runs (48 atoms, 100 k-points, spin-polarised): 8.4 to 12 min each on 16 vCPUs (AMD EPYC)."]}}